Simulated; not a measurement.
{"formula": "AlPoCl", "space_group": "Pnnm", "property": "Bader charges", "method": {"name": "r²SCAN+rVV10, with Bader's analysis of the density", "program": "our DFT code", "known_error": "In our tests on over 100 crystals, our DFT code's and VASP's mean charges of an element differed by 0.01 e in the median, and by about 0.3 e at most, in perchlorates, where our DFT code's match a calculation with all the electrons."}, "notes": ["A Bader charge is not an oxidation state: in a salt it's usually smaller, and in an alloy it also counts how the atoms share the space.", "Our own script averages the atoms' charges, and gives any maximum of the density on a bond between two like atoms of a non-metal or metalloid to those atoms.", "The values leave out spin–orbit coupling.", "The remaining notes are on the crystal's structure and ground state.", "Nearly all the compounds of Po from which the hull is built are copies of like elements' compounds, so a missing competing phase is likelier than usual.", "Without spin–orbit coupling, the gap in r²SCAN+rVV10 of a compound of Pb, Bi or Po can be far wider than the real one, as it is in PbTe and Bi₂Te₃.", "With spin–orbit coupling a gap in r²SCAN+rVV10 is usually too narrow, so it needn't be nearer the real one than the gap without."], "structure": {"cell": {"a": 5.969, "b": 14.698, "c": 4.211}, "sites": [["Al", "4g", 0.0298, 0.1828, 0], ["Po", "4g", 0.243, 0.3474, 0], ["Cl", "4g", 0.2613, 0.0719, 0]], "relaxed_in": "r²SCAN+rVV10", "starting_structure": "a guess, made by putting other elements into another crystal's structure, with its cell estimated from like compounds, by learned potentials and a fit to DFT's volumes"}, "values": {"mean_charges_e": {"Al": 1.99, "Po": -1.13, "Cl": -0.85}, "mean_basin_volumes_Å3": {"Al": 8.8, "Po": 49.3, "Cl": 34.3}}, "ground_state": {"method": "r²SCAN+rVV10", "program": "our DFT code", "energy_above_hull_meV_per_atom": 5, "magnetic_order": "none"}, "run_times": {"this_property": ["Our DFT code, r²SCAN+rVV10 single point with Bader charges (12 atoms, 100 k-points): 44 s on 4 vCPUs (Intel Xeon)."]}}